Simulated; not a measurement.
{"formula": "BaPdS2", "space_group": "Cmcm", "property": "quasiparticle band gap", "method": {"name": "G₀W₀ from r²SCAN with the DFT code's correction for the incomplete basis, without phonons or spin–orbit coupling, but for the values that name the coupling", "program": "The DFT code, with the basis correction from", "known_error": "In our tests on 13 compounds of Ru, Pd, Os, Ir or Pt, G₀W₀ from r²SCAN with the basis correction and the self-energy's diagonal alone missed 8 measured band gaps by 0.1 eV on average (by 13% in the median) and by 0.3 at worst, and was too wide in 5 and too narrow in 3. It lay from 0.12 eV below to 0.54 eV above the 5 measured optical gaps, which excitons can lower, and differed from them by 10% in the median. Spin–orbit coupling was included in those tests."}, "notes": ["For the gap with spin–orbit coupling, each band edge is moved as the coupling moves it in r²SCAN.", "Coordinates of k are in the reciprocal axes of the conventional cell."], "caution": "Some of these results are doubtful; see the notes after them.", "structure": {"cell": {"a": 6.782, "b": 10.663, "c": 5.6}, "sites": [["Ba", "4c", 0, 0.3496, 0.25], ["Pd", "4a", 0, 0, 0], ["S", "8g", 0.2374, 0.0965, 0.25]], "relaxed_in": "r²SCAN+rVV10", "starting_structure": "a calculated one from the Materials Project"}, "values": {"band_gap_eV": 1.19, "gap_type": "direct, or nearly so", "valence_top_at": "Γ", "conduction_bottom_at": "Γ", "least_direct_gap_eV": 1.19, "numerical_error_eV": 0.25, "quasiparticle_weight_at_valence_top": 0.72, "quasiparticle_weight_at_conduction_bottom": 0.74, "gap_between_the_same_states_in_r²SCAN_eV": 0.32, "gap_between_the_same_states_with_bare_exchange_eV": 7.0, "band_gap_with_spin_orbit_eV": 1.19, "least_direct_gap_with_spin_orbit_eV": 1.19}, "ground_state": {"method": "r²SCAN+rVV10", "program": "dft", "energy_above_hull_meV_per_atom": 15, "band_gap_eV": 0.32, "magnetic_order": "none"}, "notes_on_the_results": {"notes": ["G₀W₀ starts from r²SCAN without rVV10, whose gap on this structure is 0.32 eV.", "Other k-points, in another valley or along a flat band, lie so near an edge in energy that whether the gap is direct is too close to tell. Taken at face value, the valence band is 0.02 eV lower at the zone-boundary point k = (0, 1, 0) than at Γ.", "On 80 k-points, with the screening and the empty bands cut off at 100 eV, G₀W₀'s gap is an unconverged 0.85 eV between the final edge states. Extrapolating the mesh, from 32 and 80 points, changes that by 0.00 eV. The DFT code's own correction for the incomplete basis, taken from two further runs on that finer mesh, one without it and one with it and with the program's own choice of bands and screening cutoff, changes it by +0.34 eV. The numerical error is about ±0.25 eV, mostly from the basis. The basis's share of that error isn't measured for this crystal, but is taken as 40% of the correction, and at least 0.25 eV.", "The compact d levels of Pd converge very slowly with the basis in GW, so where they form a band edge, the gap rests on the DFT code's correction for that basis, and may be off by a few tenths of an eV. Its accuracy isn't established for Pd, where the error may be larger.", "Spin–orbit coupling changes r²SCAN's gap by under 0.02 eV.", "As is usual, this G₀W₀ takes only the self-energy's diagonal, and linearises the quasiparticle equation. The weights Z are from the runs without the basis correction.", "The DFT code gives the quasiparticle levels and their correction for the basis, and our own scripts extrapolate them in k-points and interpolate them onto a denser mesh of k-points."]}, "run_times": {"this_property": ["G₀W₀@r²SCAN quasiparticle energies with their ground state (8 atoms, 32 k-points, 500 bands, 100 eV screening cutoff): 32 s on 4 vCPUs (AMD EPYC).", "G₀W₀@r²SCAN quasiparticle energies with their ground state (8 atoms, 80 k-points, 500 bands, 100 eV screening cutoff): 26 s on 16 vCPUs (AMD EPYC).", "r²SCAN+rVV10 single point with band energies (8 atoms, 120 k-points, bands at 18 k-points): 10 s on 4 vCPUs (AMD EPYC).", "G₀W₀@r²SCAN quasiparticle energies without the basis correction, with their ground state (8 atoms, 80 k-points, 500 bands, 100 eV screening cutoff): 89 s on 4 vCPUs (Intel Xeon).", "G₀W₀@r²SCAN quasiparticle energies with the basis correction, with their ground state (8 atoms, 80 k-points, 294 bands, 100 eV screening cutoff): 86 s on 4 vCPUs (Intel Xeon).", "r²SCAN single point, 2 runs (8 atoms): 9 s (48 k-points) and 11 s (192 k-points) on 4 vCPUs (AMD EPYC).", "r²SCAN single point with band energies, 2 runs (8 atoms, 120 k-points): 11 s (bands at 4 k-points) and 20 s (bands at 108 k-points) on 4 vCPUs (AMD EPYC).", "r²SCAN+SOC single point with band energies (8 atoms, 72 k-points, with a search for the band edges over many further k-points): 9 s on 16 vCPUs (AMD EPYC).", "Together these used 27 vCPU-minutes."]}}